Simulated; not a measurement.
{"reaction": "[MoOCl₂(OH)(H₂O)₂] + e⁻ ⇌ [MoCl₂(OH)₃(H₂O)]⁻", "what": "Reduction of Mo(V) with 2 × chloride, at a net charge of 0, to Mo(IV), with no proton", "ligand": {"name": "chloride", "as_a_neutral_molecule": "HCl", "SMILES_without_its_movable_protons,_and_with_its_donors_numbered": "[Cl-:1]"}, "about": "An equilibrium in water at 25 °C and infinite dilution, of the sort that decides what wet etches, cleans and polishes dissolve and keep in solution. A complex here has one central atom, and is given in its lowest form found, with whatever number of bound waters that has. Ions and ligands are crossed to fill series, so many of these species would really precipitate, polymerise or react further, or form too slowly to be seen, and none of that is considered.", "series": ["Reduction of M(V) with 2 × chloride, at a net charge of 0, to M(IV), with no proton", "Reduction of Mo(V) with 2 × L, at a net charge of 0, to Mo(IV), with no proton", "Reduction of Mo(V) with n × chloride, at a net charge of 0, to Mo(IV), with no proton", "Reduction of Mo(V) with 2 × chloride, at a net charge of q, to Mo(IV), with no proton"], "method": {"solvent": "There are two models of the water, both inside a continuum. The fuller one gives each solute 12 explicit outer waters, beyond any that are bound to its centre. The other has no outer waters. The continuum has no hydrogen bonds, and hydrates small or highly charged ions too weakly, so without outer waters a reaction that neutralises charge is often too favourable by many powers of ten.", "structures": "The learned potential OrbMol-v2, with a cheap continuum and corrections from DFT, searched the number of bound waters, the donors, the protons' places, the shape and the conformation. The lowest forms were then relaxed in B3LYP-D4 by PySCF, in C-PCM water with SMD's radii, with def2-SVP on H to F, def2-TZVP on heavier atoms (less the main groups' f functions), and diffuse functions on N, chalcogens and halogens. They were ranked by their free energy in ωB97M-V, the main method, less 8 kJ/mol for each bound water, which is our estimate of its gain from outer waters. The lowest was given outer waters, as were any close second and any likely form with one or two more bound waters, which may last only among outer ones. The lowest of those was then taken, by that method and the potential's vibrations, or by DFT's own where those were in doubt. It's used in every method. The model with no outer waters uses the form from which that cluster was begun, which needn't be its own lowest. Except under its clusters, a species is described below as it is with no outer waters.", "outer_waters": "The learned potential searched about 250 arrangements of the outer waters on that form, and B3LYP-D4 relaxed the whole of the likeliest cluster in which the solute keeps its protons and ligands. Its vibrations are from one-sided differences of DFT's forces, less the potential's estimate of their anharmonic error. A solute X has the chemical potential of X(H₂O)₁₂, less that of (H₂O)₁₂ at a twelfth of the liquid's concentration. One minimum so stands for the liquid's many arrangements. Bound waters may come off as it relaxes, which leaves more than 12 outer ones, and those further ones are subtracted at water's own chemical potential. The solute's conformation isn't searched again among the waters, so it may keep an inner hydrogen bond that they would really open. A free ligand, or an ion with only water's ligands, usually has the mean of two or three independent searches. Any CCSD(T) value with outer waters is ωB97M-V's, plus what CCSD(T) changes in the reaction without them, in which each proton is for this counted as H₃O⁺ less H₂O. There is none if a species has another form among the waters.", "free_energies": "All methods share the terms for nuclear motion: a rigid rotor with B3LYP-D4's unscaled harmonic vibrations, from differences of its forces, with Grimme's free-rotor entropy for modes under about 100 cm⁻¹. Small imaginary wavenumbers, which waters' nearly free turns often give, count as real. The terms include the spin's multiplicity and the symmetry number, which for a complex and its clusters is that of its donors on the nearest ideal polyhedron, halved if it's chiral and its ligand isn't. A linear complex has the whole molecule's, if that is larger. Other forms, conformers and orbital degeneracy aren't counted. Solutes are at 1 mol/L, and water is the pure liquid.", "stand_ins": "So it searched again, with a closed-shell element standing in for the centre, for the outer waters of [MoOCl₂(OH)(H₂O)₂], and for the forms and outer waters of [MoCl₂(OH)₃(H₂O)]⁻. DFT relaxed both results with the real element, and the second was taken if it was clearly lower or a new form.", "energies": "Final energies are single points by PySCF, in the def2-TZVPD basis with density fitting, in SMD's continuum of water at 25 °C, with SMD18's radii for Br and I and at least 2 Å for each metal. Elements past Kr have def2's scalar-relativistic core potentials, and there is no other relativity, no spin–orbit coupling and no counterpoise correction. The second continuum is C-PCM, with 1.2 times the van der Waals radii (1.32 Å for H, and at least 2.4 Å for metals) and no surface tensions. The values in a vacuum are on the same structures. There most ions with two or more negative charges don't bind their last electrons, which only the basis holds in. Open shells are unrestricted. Several fillings of the centre's open shell were tried where its levels lie close.", "water": "With outer waters, a water molecule's chemical potential is the step from (H₂O)₁₂ to (H₂O)₁₃, by the means of about 16 searches of each. Without them, it's that of one molecule in the continuum, at 55.34 mol/L.", "protons": "With outer waters, the proton's chemical potential is calculated, as the step from (H₂O)₁₂ to H⁺(H₂O)₁₂. Without them it isn't calculated: its hydration free energy is −1112.5 kJ/mol, which Tissandier and colleagues derived from measurements (as given by Kelly, Cramer and Truhlar, J. Phys. Chem. B 111, 408).", "electrons": "The electron is at the standard hydrogen electrode, with H₂ gas at 1 bar calculated in the same method.", "properties": "Charges, spins and Wiberg's bond orders are of ωB97M-V's orbitals in SMD, in intrinsic atomic orbitals that are built on the free atoms' Hartree–Fock orbitals. The frontier levels are that calculation's too, where the lowest empty one is often a diffuse state, and the dipole is about the centre of mass.", "tests": "Of 464 species that were searched again with twice the starts, 13 came out over 14 kJ/mol lower with outer waters, which is 2.5 powers of ten in a constant, and 13 as much higher. The largest fall was 25 kJ/mol. Of 925 searches of outer waters on ions that had several, 1 ended over 25 kJ/mol above their middle one, or the lower of two. Such a stray is left out, but wouldn't be noticed in a complex with a ligand, which nearly always has only one. In 189 reactions with no outer waters, ωB97M-V/def2-QZVPPD was 2.9 kJ/mol from the main method on average (4.2% of their free energies' mean size). In 189 reactions with no outer waters, ωB97M-V by Psi4 was 0.9 kJ/mol from the main method on average (1.3% of their free energies' mean size).", "runs": "The runs below include those on rival forms, whose warnings needn't apply to the forms that are used."}, "results": [{"model": "with 12 outer waters", "equation": "[MoOCl₂(OH)(H₂O)₂] + e⁻ ⇌ [MoCl₂(OH)₃(H₂O)]⁻", "known_error": "Against 76 potentials that were measured, or follow from measured constants, ωB97M-V's values with 12 outer waters were 0.20 V off on average (34% of their mean size), with a mean error of +0.12. The other methods' average misses were: PBE0-D3(BJ) 0.19, r²SCAN-D4 0.31, CCSD(T) 0.08 (on 12). Between like-charged cases that differ only in the ion or the ligand, the 104 changes were off by 35% of their measured mean size, and 96% of the 83 of 0.2 V or more had the right sign. Within one oxidation state, the 46 changes were off by 14% of their measured mean size, and 100% of the 35 of 0.2 V or more had the right sign. The check of ωB97M-V, whose marks were 0.3 V, 50% and 85%, was passed. For the 5 with this case's charges, the mean error was +0.05, with a standard deviation of 0.33. For the 6 with this ligand, the mean error was +0.02, with a standard deviation of 0.19. Too few have this ion to give an error for those.", "scatter": "Independent searches of one solute's outer waters scatter by about 6 kJ/mol, which here is a standard deviation of about 0.08 in the value.", "standard potential against the hydrogen electrode, in V": {"ωB97M-V": -0.18, "PBE0-D3(BJ)": -0.24, "r²SCAN-D4": -0.43}, "agreement": "The 3 methods agree in sign, and span 0.25, or 139% of ωB97M-V's value. They share the structures and the model of the water, whose errors aren't in that spread."}, {"model": "with no outer waters", "equation": "[MoOCl₂(OH)(H₂O)₂] + e⁻ ⇌ [MoCl₂(OH)₃(H₂O)]⁻", "known_error": "Against 76 potentials that were measured, or follow from measured constants, ωB97M-V's values with no outer waters were 0.47 V off on average (83% of their mean size), with a mean error of +0.43. The other methods' average misses were: PBE0-D3(BJ) 0.36, r²SCAN-D4 0.27, LC-ωPBE-D3(BJ) 0.44, CCSD(T) 0.29 (on 12). Between like-charged cases that differ only in the ion or the ligand, the 104 changes were off by 29% of their measured mean size, and 99% of the 83 of 0.2 V or more had the right sign. Within one oxidation state, the 46 changes were off by 18% of their measured mean size, and 100% of the 35 of 0.2 V or more had the right sign. The check of ωB97M-V, whose marks were 0.3 V, 50% and 85%, was missed. For the 5 with this case's charges, the mean error was +0.32, with a standard deviation of 0.23. For the 6 with this ligand, the mean error was +0.51, with a standard deviation of 0.38. Too few have this ion to give an error for those.", "standard potential against the hydrogen electrode, in V": {"ωB97M-V": 0.03, "PBE0-D3(BJ)": -0.22, "r²SCAN-D4": -0.39, "LC-ωPBE-D3(BJ)": -0.09}, "agreement": "The 4 methods differ in sign, and span 0.42. They share the structures and the model of the water, whose errors aren't in that spread.", "in_another_continuum": {"ωB97M-V in C-PCM": 0.11}}], "free_energy's_parts_kJ_per_mol, with H₂ as the reductant": {"ωB97M-V energy in a vacuum": 1275.1, "ωB97M-V SMD solvation": -148.4, "the protons' cited hydration": -1112.5, "B3LYP-D4 nuclear motion, with spin and symmetry": -16.6, "total with no outer waters": -2.4, "ωB97M-V change to the model with outer waters": 19.5, "total with 12 outer waters": 17.0}, "species": [{"species": "[MoOCl₂(OH)(H₂O)₂]", "spin": "doublet", "spins_tried": ["doublet"], "ωB97M-V_⟨S²⟩": 0.758, "coordination_number": 6, "shape": "distorted octahedral", "opposite_each_other": ["Cl and H₂O", "Cl and OH", "H₂O and O"], "bonds_to_the_centre": [{"donor": "Cl", "B3LYP-D4_lengths_Å": [2.358, 2.42], "ωB97M-V_bond_orders": [0.7, 0.59]}, {"donor": "O", "B3LYP-D4_lengths_Å": [1.672], "ωB97M-V_bond_orders": [1.98]}, {"donor": "OH", "B3LYP-D4_lengths_Å": [1.931], "ωB97M-V_bond_orders": [0.76]}, {"donor": "H₂O", "B3LYP-D4_lengths_Å": [2.172, 2.379], "ωB97M-V_bond_orders": [0.3, 0.18]}], "ωB97M-V_charges_e": {"Mo": 1.6, "Cl, on average": -0.51, "O": -0.47, "H₂O, on average": 0.16, "OH": -0.42}, "ωB97M-V_spin_on_the_centre": 0.98, "most_positive_proton": {"on": "O", "ωB97M-V_charge_e": 0.449, "B3LYP-D4_bond_length_Å": 0.974}, "ωB97M-V_levels_eV": {"highest filled": -9.289, "lowest empty": -0.82}, "ωB97M-V_dipole_D": 12.56, "ωB97M-V_SMD_solvation_energy_kJ_per_mol": -124.8, "B3LYP-D4_zero_point_energy_kJ_per_mol": 178.0, "symmetry_number": 0.5, "searched": {"relaxations by the learned potential": 132, "constitutions ranked by DFT": 9, "forms that DFT began to relax": 7}, "other_forms": [{"form": "[MoOCl₂(OH)(H₂O)]", "spin": "doublet", "shape": "trigonal bipyramidal", "donors": {"Cl": 2, "O": 1, "OH": 1, "H₂O": 1}, "free_energy_above_it_with_no_outer_waters_kJ_per_mol": {"ωB97M-V": 3.8, "PBE0-D3(BJ)": -2.6, "r²SCAN-D4": 2.9, "LC-ωPBE-D3(BJ)": 1.4}}], "B3LYP-D4_harmonic_wavenumbers_cm⁻¹": "99 124 130 147 155 164 173 192 203 234 240 253 273 299 334 353 362 467 559 596 704 740 1001 1566 1581 3707 3746 3756 3781 3828", "B3LYP-D4_atoms_Å": "Mo 0.000 0.000 0.000; Cl -2.032 0.000 -1.314; Cl -1.042 1.015 1.855; O 0.728 1.335 -0.695; O -1.085 -1.997 0.702; O 0.806 -1.413 -1.440; O 1.339 -0.789 1.145; H 1.292 -0.618 2.100; H 1.378 -2.112 -1.075; H 0.204 -1.845 -2.072; H -1.750 -2.406 0.124; H -0.494 -2.713 0.986", "its_clusters_with_outer_waters": [{"hydrogen_bonds_given_to_the_outer_waters": 5, "hydrogen_bonds_taken_from_them": 4, "ωB97M-V_charge_on_them_e": 0.24, "B3LYP-D4_bonds_to_the_centre_Å": {"Cl": [2.39, 2.458], "O": [1.673], "OH": [1.946], "H₂O": [2.106, 2.347]}, "ωB97M-V_chemical_potential_less_that_with_no_outer_waters_kJ_per_mol": -9.1}], "the_first_cluster's_B3LYP-D4_atoms_Å": "Mo 0.000 0.000 0.000; Cl -0.600 0.840 -2.231; Cl -0.930 1.947 1.027; O 1.601 0.479 -0.076; O -2.230 -0.715 -0.155; O 0.330 -1.865 -0.920; O -0.105 -0.957 1.691; H -0.551 -0.565 2.495; H 0.819 -2.589 -0.412; H -0.481 -2.305 -1.340; H -2.336 -1.494 -0.747; H -2.735 -0.931 0.669; O -3.482 1.236 3.097; H -2.972 1.690 2.406; H -3.751 0.389 2.671; O -1.594 -1.536 -4.288; H -2.394 -1.224 -4.738; H -1.277 -0.762 -3.783; O 3.680 -3.178 1.626; H 3.269 -2.443 2.152; H 3.985 -3.822 2.283; O 2.390 -1.133 2.873; H 1.507 -1.087 2.433; H 2.191 -1.296 3.807; O -1.260 -0.240 4.016; H -2.018 0.354 3.819; H -1.678 -1.118 4.149; O -1.823 -5.509 -1.692; H -0.854 -5.695 -1.592; H -2.232 -5.842 -0.879; O -0.855 -3.536 1.825; H -0.613 -2.576 1.718; H -1.478 -3.715 1.103; O 0.880 -5.843 -1.518; H 1.180 -6.705 -1.195; H 1.172 -5.191 -0.834; O -2.504 -2.755 3.856; H -2.851 -3.425 4.463; H -1.905 -3.224 3.224; O 1.431 -3.893 0.312; H 2.278 -3.702 0.797; H 0.727 -3.960 0.996; O -3.834 -1.263 1.987; H -4.682 -1.644 1.711; H -3.476 -1.866 2.684; O -1.889 -2.815 -1.884; H -1.901 -2.534 -2.828; H -1.926 -3.806 -1.846"}, {"species": "[MoCl₂(OH)₃(H₂O)]⁻", "spin": "triplet", "spins_tried": ["triplet", "singlet"], "ωB97M-V_⟨S²⟩": 2.011, "coordination_number": 6, "shape": "distorted octahedral", "opposite_each_other": ["Cl and Cl", "H₂O and OH", "OH and OH"], "bonds_to_the_centre": [{"donor": "Cl", "B3LYP-D4_lengths_Å": [2.454, 2.463], "ωB97M-V_bond_orders": [0.53, 0.5]}, {"donor": "OH", "B3LYP-D4_lengths_Å": [1.922, 1.965, 1.966], "ωB97M-V_bond_orders": [0.85, 0.73, 0.73]}, {"donor": "H₂O", "B3LYP-D4_lengths_Å": [2.332], "ωB97M-V_bond_orders": [0.21]}], "ωB97M-V_charges_e": {"Mo": 1.52, "Cl, on average": -0.62, "OH, on average": -0.47, "H₂O": 0.13}, "ωB97M-V_spin_on_the_centre": 1.88, "most_positive_proton": {"on": "O", "ωB97M-V_charge_e": 0.428, "B3LYP-D4_bond_length_Å": 0.971}, "ωB97M-V_levels_eV": {"highest filled": -8.244, "lowest empty": 0.525}, "ωB97M-V_dipole_D": 6.3, "ωB97M-V_SMD_solvation_energy_kJ_per_mol": -273.2, "B3LYP-D4_zero_point_energy_kJ_per_mol": 174.1, "symmetry_number": 2, "searched": {"relaxations by the learned potential": 528, "constitutions ranked by DFT": 26, "forms that DFT began to relax": 27}, "other_forms": [{"form": "[MoCl₂(OH)₃]⁻", "spin": "triplet", "shape": "trigonal bipyramidal", "donors": {"Cl": 2, "OH": 3}, "free_energy_above_it_with_no_outer_waters_kJ_per_mol": {"ωB97M-V": -8.9, "PBE0-D3(BJ)": -15.9, "r²SCAN-D4": -9.6, "LC-ωPBE-D3(BJ)": -11.9}}, {"form": "[MoOCl₂(OH)(H₂O)]⁻", "spin": "singlet", "shape": "trigonal bipyramidal", "donors": {"Cl": 2, "OH": 1, "O": 1, "H₂O": 1}, "free_energy_above_it_with_no_outer_waters_kJ_per_mol": {"ωB97M-V": 18.3, "PBE0-D3(BJ)": 31.2, "r²SCAN-D4": 49.6, "LC-ωPBE-D3(BJ)": 35.4}}], "B3LYP-D4_harmonic_wavenumbers_cm⁻¹": "106 108 119 124 177 180 192 200 227 233 255 266 277 376 404 434 469 534 566 607 621 742 751 780 1554 3731 3744 3753 3754 3826", "B3LYP-D4_atoms_Å": "Mo 0.000 0.000 0.000; Cl 2.399 -0.173 0.533; Cl -2.387 0.189 -0.535; O -0.268 -1.810 0.588; O 0.293 2.198 -0.721; O -0.259 1.042 1.647; O 0.438 -0.216 -1.904; H 0.539 -2.251 0.905; H 0.066 2.338 -1.655; H -0.225 2.848 -0.218; H 0.556 1.203 2.149; H 1.389 -0.300 -2.085", "forms_compared_with_outer_waters": {"about": "Each is from its own search, and as DFT left it. Their free energies are by ωB97M-V and the learned potential's vibrations, and are unsure by about 10 kJ/mol. ", "forms": [{"form": "[MoCl₂(OH)₃(H₂O)]⁻", "spin": "triplet", "shape": "octahedral", "donors": {"Cl": 2, "OH": 3, "H₂O": 1}, "free_energy_kJ_per_mol": 0}, {"form": "[MoCl₂(OH)₃]⁻", "spin": "triplet", "shape": "trigonal bipyramidal", "donors": {"Cl": 2, "OH": 3}, "free_energy_kJ_per_mol": 15}]}, "its_clusters_with_outer_waters": [{"hydrogen_bonds_given_to_the_outer_waters": 4, "hydrogen_bonds_taken_from_them": 6, "ωB97M-V_charge_on_them_e": -0.14, "B3LYP-D4_bonds_to_the_centre_Å": {"Cl": [2.461, 2.473], "OH": [1.899, 1.951, 2.006], "H₂O": [2.315]}, "ωB97M-V_chemical_potential_less_that_with_no_outer_waters_kJ_per_mol": 3.3}], "the_first_cluster's_B3LYP-D4_atoms_Å": "Mo 0.000 0.000 0.000; Cl 2.440 0.062 0.320; Cl -2.464 -0.013 -0.203; O -0.086 -1.801 0.598; O 0.102 2.216 -0.659; O -0.219 0.972 1.741; O 0.206 -0.205 -1.929; H 0.740 -2.228 0.937; H 0.087 2.390 -1.624; H -0.558 2.848 -0.262; H 0.599 1.372 2.079; H 1.054 0.109 -2.321; O 2.233 -2.847 1.713; H 2.692 -2.040 1.415; H 1.985 -2.658 2.653; O 2.246 1.138 -3.308; H 1.536 1.803 -3.416; H 2.944 1.613 -2.799; O -3.688 1.578 -2.702; H -3.416 1.106 -1.889; H -3.320 2.487 -2.576; O 1.370 -2.304 4.259; H 0.581 -1.720 4.119; H 1.997 -1.765 4.766; O -1.399 0.577 -3.984; H -2.267 0.860 -3.615; H -0.904 0.202 -3.211; O -2.325 2.465 2.475; H -1.558 1.871 2.250; H -2.095 2.865 3.327; O -0.073 2.847 -3.452; H -0.575 2.072 -3.827; H 0.143 3.430 -4.196; O -0.843 -0.789 3.748; H -1.142 -0.238 4.487; H -0.641 -0.151 3.018; O -2.428 4.015 -2.342; H -2.257 4.045 -1.376; H -1.581 3.699 -2.723; O 2.447 3.538 0.094; H 1.628 3.042 -0.136; H 2.766 3.112 0.904; O 4.137 2.593 -1.871; H 3.568 2.977 -1.158; H 4.434 3.354 -2.392; O -1.670 3.981 0.352; H -1.227 4.787 0.658; H -1.995 3.522 1.173"}], "run_times": ["a search by a learned potential (OrbMol-v2, with a cheap continuum), with single points and forces by B3LYP-D4 in C-PCM water in PySCF, 3 runs (12 to 15 atoms): 150 to 211 s each on 8 vCPUs (AMD EPYC, Intel Xeon).", "relaxation of the likeliest forms by B3LYP-D4 in C-PCM water, in PySCF, 5 runs (12 atoms): 246 to 472 s each on 8 vCPUs (AMD EPYC, Intel Xeon).", "a search by a learned potential (OrbMol-v2, with a cheap continuum), with single points by B3LYP-D4 in C-PCM water in PySCF (3 atoms): 18 s on 8 vCPUs (AMD EPYC).", "relaxation of the likeliest forms by B3LYP-D4 in C-PCM water, in PySCF (3 atoms): 17 s on 4 vCPUs (AMD EPYC).", "vibrations by B3LYP-D4 in C-PCM water, in PySCF, 3 runs (2 to 9 atoms): 5 to 188 s each on 4 vCPUs (AMD EPYC).", "def2-TZVPD single points in PySCF, in four functionals in SMD water, and in ωB97M-V also in C-PCM and a vacuum, 14 runs (2 to 12 atoms): 5 to 364 s each on 4 vCPUs (AMD EPYC, Intel Xeon).", "vibrations by B3LYP-D4 in C-PCM water, in PySCF, 4 runs (9 to 12 atoms): 113 to 141 s each on 16 vCPUs (AMD EPYC, Intel Xeon).", "a search of outer waters by a learned potential (OrbMol-v2, with a cheap continuum), 3 runs (45 to 48 atoms): 653 to 1,220 s each on 32 vCPUs (AMD EPYC).", "relaxation with outer waters by B3LYP-D4 in C-PCM water, in PySCF, 6 runs (45 to 48 atoms): 800 to 1,983 s each on 16 vCPUs (AMD EPYC, Intel Xeon).", "a search of outer waters by a learned potential (OrbMol-v2, with a cheap continuum), with a closed-shell stand-in for the centre, 3 runs (45 to 48 atoms): 865 to 1,215 s each on 32 vCPUs (AMD EPYC).", "vibrations with outer waters by B3LYP-D4 in C-PCM water, in PySCF, 6 runs (48 atoms): 1,245 to 1,835 s each on 32 vCPUs (AMD EPYC, Intel Xeon).", "def2-TZVPD single points in PySCF, in three functionals in SMD water, 3 runs (45 to 48 atoms): 720 to 2,298 s each on 16 vCPUs (AMD EPYC, Intel Xeon).", "a search by a learned potential (OrbMol-v2, with a cheap continuum and a closed-shell stand-in for the centre), with single points and forces by B3LYP-D4 in C-PCM water in PySCF, 2 runs (12 atoms): 143 to 175 s each on 8 vCPUs (Intel Xeon).", "relaxation by B3LYP-D4 in C-PCM water, in PySCF (2 atoms): 17 s on 4 vCPUs (AMD EPYC)."]}